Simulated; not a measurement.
{"formula": "YFeO3", "space_group": "R-3c", "property": "magnetic ground state among collinear orders", "method": {"name": "r²SCAN+U (U = 2.5 eV on Fe)", "program": "dft", "known_error": "On oxides and halides with a U in our tests, it told rightly whether a magnet has a net moment or is an antiferromagnet in 158 of 184, missed measured ordered moments by 0.3 μB on average, and gave an order to 10 of 11 that really have none. Its competing phases and elements may have used any of our builds. Put on one zero, their energies agreed within 0.13 meV per atom in nine of ten, but about one magnetic run in fifty ended in another state."}, "notes": ["The moments are spins alone, and a site's is that within a sphere whose radius is about 0.4 of its atom's shortest bond.", "In our tests on oxides, the gap in r²SCAN with a U missed measured ones by 0.5 eV on average, and was about as often too wide as too narrow."], "caution": "Some of these results are doubtful; see the notes after them.", "values": {"magnetic_order": "antiferromagnetic", "kind_of_order_is_decided_in_this_method": true, "net_moment_μB_per_formula_unit": 0.0, "site_moments_μB": {"Fe": [3.93, -3.93]}, "list_of_orders": [{"order": "the ground state's order (spins opposed in all of the Fe–Fe pairs at 3.85 Å and none at 5.39 Å)", "energy_meV_per_magnetic_atom": -227}, {"order": "spins opposed in 2/3 of the Fe–Fe pairs at 3.85 Å and 2/3 at 5.39 Å", "energy_meV_per_magnetic_atom": -158}, {"order": "spins opposed in half of the Fe–Fe pairs at 3.85 Å and all at 5.39 Å", "energy_meV_per_magnetic_atom": -125}, {"order": "spins opposed in half of the Fe–Fe pairs at 3.85 Å and 1/3 at 5.39 Å", "energy_meV_per_magnetic_atom": -123}, {"order": "parallel spins", "energy_meV_per_magnetic_atom": 0}]}, "structure": {"cell": {"a": 5.487, "c": 13.034}, "sites": [["Y", "6a", 0, 0, 0.25], ["Fe", "6b", 0, 0, 0], ["O", "18e", 0.4024, 0, 0.25]], "relaxed_in": "r²SCAN+U (U = 2.5 eV on Fe)", "starting_structure": "a calculated one from the Open Quantum Materials Database"}, "ground_state": {"method": "r²SCAN+U", "program": "dft", "energy_above_hull_meV_per_atom": 74}, "notes_on_the_results": {"notes": ["By their coarse meshes of k-points, the list's energies can be several meV off.", "The crystal lies 74 meV per atom above another structure of this formula, a measured one (COD 2101386) in space group Pnma.", "Spins are opposed in all of the Fe–Fe pairs at 3.84 Å and in none at 5.38 Å. The spins form alternating (101) layers, 2.2 Å apart. The pairs that O bridges at over 140° are Fe–O–Fe at 3.84 Å (149°), all opposed.", "This is the lowest state found from seven collinear starts. The list's distances and energies, per Fe, are from rougher runs with fewer k-points, on the structure relaxed from parallel spins. With the two compared states relaxed and with the full k-points, this state lies 232 meV per Fe below parallel spins. The list leaves out further states, from −82 up."]}}